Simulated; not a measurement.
{"formula": "Sr2Pt7In12", "space_group": "P-6", "property": "orbital make-up of the electronic states", "method": {"name": "r²SCAN, with Löwdin's projections of the states", "program": "our DFT code", "known_error": "In our tests on 61 crystals, our DFT code and VASP agreed within 0.05 eV on a centre and 1 point on a share nine times in ten, but another choice of orbitals often changes a share by 10 to 60% of itself, and typically moves a centre by 0.1 eV, or by 0.3 for an early metal's d and 0.7 for a metal's p."}, "notes": ["Our DFT code projects the states on free atoms' orbitals, made orthogonal by Löwdin's method, and our own script averages over energy, so counts and shares are approximate.", "A shell's centre is the mean energy of the middle 80% of its filled states, over all its element's atoms, and its marks are the means around their 10% and 90% points. Its count includes its share of the bonds, so a formally empty shell has one too.", "Energies are from the Fermi level, and states are counted down to −12 eV, or −17 for In 5s and In 5p. A shell may have gaps between its marks, so its centre is a mean and needn't be a level. Weight in a distant band can pull a mark far out, and the centre too.", "Densities of states are of both spins, and are converged to about 5%, except beside narrow peaks and in dips. Those at the Fermi level are averaged over about 0.1 eV, so beside a steep edge they take in its tail.", "The rest of the states lies in shells that aren't named, such as most elements' outer s, or in no orbital, as between the atoms. Most metals' empty p shells aren't projected on, so their neighbours' counts and shares take in part of that weight.", "The empty d shell of Sr is projected on for the shares, and not for the counts.", "The d shell of Sr is wide enough to take in part of the neighbours' states, so its weight at the Fermi level can be too high.", "These states are calculated without spin–orbit coupling, which would split In 5p and Pt 5d."], "structure": {"cell": {"a": 11.017, "c": 4.333}, "sites": [["Sr", "1a", 0, 0, 0], ["Sr", "1d", "1/3", "2/3", 0.5], ["Pt", "1e", "2/3", "1/3", 0], ["Pt", "3j", 0.0501, 0.4506, 0], ["Pt", "3k", 0.252, 0.2287, 0.5], ["In", "3j", 0.1262, 0.7275, 0], ["In", "3j", 0.3807, 0.1874, 0], ["In", "3k", 0.0356, 0.2783, 0.5], ["In", "3k", 0.5396, 0.4247, 0.5]], "relaxed_in": "r²SCAN", "starting_structure": "a calculated one from the Alexandria database"}, "values": {"filled_shells": {"Pt 5d": {"electrons_per_atom": 9.1, "centre_eV": -3.38, "lower_mark_eV": -4.8, "upper_mark_eV": -2.1}, "In 5s": {"electrons_per_atom": 1.1, "centre_eV": -5.92, "lower_mark_eV": -9.0, "upper_mark_eV": -1.5}, "In 5p": {"electrons_per_atom": 2.1, "centre_eV": -3.67, "lower_mark_eV": -7.8, "upper_mark_eV": -0.6}}, "states_at_the_fermi_level_per_eV_per_atom": 0.32, "mean_states_per_eV_per_atom_in_ranges_from_the_fermi_level": {"−1.5 to 0 eV": 0.4, "−0.3 to 0 eV": 0.33, "0 to 0.3 eV": 0.3, "0 to 1.5 eV": 0.33}, "shares_at_the_fermi_level_percent": {"In 5p": 53, "Pt 5d": 20, "In 5s": 10, "Sr 4d": 8, "the rest": 9}, "states_at_the_fermi_level_per_eV_per_atom_of_its_element": {"Sr 4d": 0.25, "Pt 5d": 0.19, "In 5s": 0.055, "In 5p": 0.29}}, "ground_state": {"method": "r²SCAN", "program": "our DFT code", "energy_above_hull_meV_per_atom": 31, "magnetic_order": "none"}, "notes_on_the_results": {"notes": ["Within 1.5 eV of the Fermi level the density of states, per eV and atom and averaged over about 0.1 eV, is highest (0.47) at −1.10 eV. Within 1.5 eV of the Fermi level it is lowest (0.29) at +0.20 eV."]}, "run_times": {"this_property": ["Our DFT code, r²SCAN single point with density of states, 2 runs (21 atoms, 128 k-points, 735-point k-mesh for the density of states): 2.3 to 3.3 min each on 16 vCPUs (Intel Xeon).", "Of these, the runs added for the analysis of the shells (methods run: r²SCAN) used 37 vCPU-minutes.", "Of these, the runs added for the analysis of the Fermi level (methods run: r²SCAN) used 53 vCPU-minutes.", "A calculation may also rest on runs that weren't added for it."]}}